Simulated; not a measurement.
{"formula": "La2RuN3", "space_group": "Immm", "property": "plasma frequency and Fermi velocity", "method": {"name": "r²SCAN", "program": "The DFT code and BoltzTraP2 26.3.1", "known_error": "In our tests on 28 metals, its plasma frequencies missed the measured ones by 13% in the median and were mostly too high, most of all in the magnets Fe and FeSn, at 1.7 and 2.6 times the measured."}, "notes": ["BoltzTraP2 interpolated the bands from 6311 irreducible k-points. The sums over the Fermi surface are at 300 K, without spin–orbit coupling. The plasma frequency is Drude's, unscreened. All electrons are taken to have one mean free path λ, which isn't calculated. Correlations that make electrons heavier are left out.", "These are the figures of the magnetic order that is given, and can change much with that order.", "The remaining notes are on the crystal's structure and ground state.", "r²SCAN can give a metal moments that are too large, or that the real one lacks, and can choose the wrong order."], "caution": "Some of these results are doubtful; see the notes after them.", "structure": {"cell": {"a": 3.694, "b": 3.88, "c": 13.013}, "sites": [["La", "4i", 0, 0, 0.3519], ["Ru", "2a", 0, 0, 0], ["N", "2d", 0.5, 0, 0.5], ["N", "4i", 0, 0, 0.1606]], "relaxed_in": "r²SCAN", "starting_structure": "a calculated one, made by putting other elements into a structure from the Materials Project or the Crystallography Open Database and relaxing it with the learned potential PET-OMat"}, "values": {"plasma_frequency_eV": 0.46, "rms_fermi_velocity_1e5_m_per_s": 2.37, "resistivity_times_mean_free_path_1e-16_ohm_m2": 649, "lowest_plasma_frequency_eV": 0.2, "highest_plasma_frequency_eV": 0.58, "resistivity_times_mean_free_path_along_best_axis_1e-16_ohm_m2": 451, "resistivity_times_mean_free_path_along_worst_axis_1e-16_ohm_m2": null}, "ground_state": {"method": "r²SCAN", "program": "dft", "energy_above_hull_meV_per_atom": 0, "magnetic_order": "antiferromagnetic"}, "notes_on_the_results": {"notes": ["The plasma frequency is 0.58 eV along a, 0.49 along b and 0.20 along c, with a root mean square of 0.46. On their own k-mesh, these sums have 0.022 states per eV and atom at the Fermi level.", "The resistivity times λ is 451 × 10⁻¹⁶ Ω m² along a, 528 along b and 2000 along c, with a harmonic mean of 649. A product of over 999 isn't given as a value, since it is only rough, and the k-mesh's noise can make it far too low.", "In this method it has few carriers, whose number rests on a slight overlap of the bands, so these figures are only rough.", "The remaining notes are on the crystal's structure and ground state.", "The ground state's bands, in r²SCAN, touch or overlap only slightly, and that functional can close a real gap.", "The ground state leaves out spin–orbit coupling, which is strong on Ru, and can change or remove the moments, and with them the order and any gap."]}, "run_times": {"this_property": ["r²SCAN single point with band energies, 19 runs (12 atoms, 504 k-points, spin-polarised): from 26 s (bands at 128 k-points) to 61 s (bands at 789 k-points) on 16 vCPUs (AMD EPYC), summing to 16 min.", "BoltzTraP2, band interpolation and Boltzmann transport, 4 runs (12 atoms, 10 bands): from 4 s (128 irreducible k-points) to 28 s (2,382 irreducible k-points) on 4 vCPUs (AMD EPYC), summing to 41 s.", "BoltzTraP2, band interpolation and Boltzmann transport (12 atoms, 10 bands, 6,311 irreducible k-points): 2.8 min on 32 vCPUs (AMD EPYC).", "Together these used 5.7 vCPU-hours."]}}